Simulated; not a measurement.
{"formula": "Bi10O12(SeO4)3", "space_group": "C2", "property": "point defect", "of": {"defect": "interstitial H"}, "method": {"name": "HSE06 supercell at one k-point, with the atoms held where r²SCAN left them after a search in PBEsol, and corrected for its size", "program": "VASP 6.6.1, with our DFT code for the band gap and the permittivities, and pydefect 0.10.1 for the correction"}, "notes": ["Charges from +1 to −1 were calculated, in a supercell of 74 atoms whose images lie 10.2 Å apart. There, at one mean-value k-point, away from Γ, VASP relaxed eleven defect structures with PBEsol, and then, with r²SCAN, the best at each charge that the defect held. A relaxation stops, often at its first step in the second functional, once it is predicted to gain under 4 meV more in the first or 8 meV in the second, and that gain is counted. One that runs out of steps may have up to 50 meV left. The size correction (after Kumagai and Oba) uses a static permittivity of 20 to 44 by axis.", "Only its likeliest places were calculated, so a lower one may have been missed. Only the nearest neighbours are listed, so longer bonds may be left out.", "In such a compound of Bi, HSE06's gap may be too wide as well as too narrow, and the levels' depths err with it.", "The remaining notes are on the crystal's structure and ground state.", "With spin–orbit coupling a gap in r²SCAN is usually too narrow, so it needn't be nearer the real one than the gap without."], "caution": "Some of these results are doubtful; see the notes after them.", "structure": {"cell": {"a": 23.791, "b": 5.706, "c": 8.502, "beta": 97}, "sites": [["Bi", "4c", 0.0347, 0, 0.3156], ["Bi", "4c", 0.077, 0.4985, 0.5877], ["Bi", "4c", 0.1463, 0.4959, 0.2398], ["Bi", "4c", 0.1933, 0.9236, 0.5443], ["Bi", "4c", 0.2412, 0.4961, 0.8152], ["Se", "2a", 0, 0.4875, 0], ["Se", "4c", 0.1304, 0.9728, 0.9177], ["O", "2b", 0, 0.2064, 0.5], ["O", "2b", 0, 0.7231, 0.5], ["O", "4c", 0.0201, 0.3278, 0.8553], ["O", "4c", 0.0526, 0.6543, 0.079], ["O", "4c", 0.0798, 0.9031, 0.7759], ["O", "4c", 0.1007, 0.274, 0.3942], ["O", "4c", 0.1077, 0.7578, 0.4154], ["O", "4c", 0.1127, 0.0972, 0.0794], ["O", "4c", 0.1686, 0.7366, 0.9735], ["O", "4c", 0.1739, 0.1518, 0.8371], ["O", "4c", 0.1771, 0.5726, 0.6336], ["O", "4c", 0.2207, 0.7593, 0.3395], ["O", "4c", 0.2235, 0.2758, 0.3129]], "relaxed_in": "r²SCAN", "starting_structure": "a guess, made by putting other elements into another crystal's structure, and relaxing or resizing it with learned potentials"}, "values": {"host_band_gap_eV": 3.91, "stable_charges": [1, -1], "transition_levels": [{"charges": "+1/-1", "above_valence_band_eV": 1.95, "below_conduction_band_eV": 1.96}]}, "ground_state": {"method": "r²SCAN", "program": "our DFT code", "energy_above_hull_meV_per_atom": 0, "magnetic_order": "none"}, "notes_on_the_results": {"notes": ["VASP then ran HSE06 on five of the defect's structures and on the perfect cell, with the atoms held. Those are the states that were stable in r²SCAN or might become so, and the hybrid hasn't tested any other charge. The valence-band top is the perfect cell's highest level, moved by r²SCAN's step from its k-point to the true top, and the gap of 3.9 eV is HSE06's by our DFT code. These values leave out spin–orbit coupling, which narrows the ground state's gap by 0.28 eV.", "As the Fermi level rises through the gap, the defect's charge goes from +1 to −1. (+1/−1) lies 1.95 eV above the valence-band top and 1.96 eV below the conduction-band bottom. It takes more than one electron at once (negative U), and there the charge 0 lies 0.97 eV higher.", "Counting from the valence-band top, the study from r²SCAN's energies, in the same gap, has (+1/−1) at 1.83 eV.", "At a charge of +1, it has 1 O at 0.99 Å, and one O atom has moved 0.8 Å towards it. At a charge of −1, it has 1 O at 0.97 Å, and one O atom has moved 2.0 Å towards it.", "At a charge of −1, HSE06 leaves a force of 0.7 eV/Å, net of any in the perfect cell, on an atom, so that state might gain up to some tenths of an eV by relaxing.", "In r²SCAN the lowest state at a charge of −1 came from the proton's own structure, and lies 2.42 eV below the best from the other starting structures. From +1 to that state the H stays bonded to O, and one Se–O bond lengthens from 1.65 to 2.53 Å.", "The remaining notes are on the crystal's structure and ground state.", "The ground state's band edges weren't searched for again with spin–orbit coupling, so its gap with that may be too wide.", "Without spin–orbit coupling, a wide gap in r²SCAN of an oxide of Bi is typically within about 10% of the measured edge of absorption."], "on_the_method": {"known_error": "This sort of defect wasn't checked systematically, but donors' levels deeper than 0.1 eV were 0.3 eV from measured ones on average, and anion vacancies' 0.5 eV."}}, "run_times": {"this_property": ["Our DFT code, r²SCAN single point, 2 runs (37 atoms): 15 s (25 k-points) and 37 s (80 k-points) on 16 vCPUs (AMD EPYC).", "Our DFT code, HSE06 single point with band energies (37 atoms, 15 k-points, bands at 6 k-points): 19 min on 16 vCPUs (Intel Xeon).", "Our DFT code, r²SCAN single point with band energies (37 atoms, 36 k-points, bands at 4 k-points): 30 s on 16 vCPUs (Intel Xeon).", "Our DFT code, r²SCAN DFPT Γ-point phonons, permittivity and Born charges with their ground state (37 atoms, 25 k-points, further k-points of its own for the field's response): 4.6 min on 16 vCPUs (AMD EPYC).", "Our DFT code, r²SCAN DFPT Γ-point phonons with their ground state (37 atoms, 80 k-points): 14 min on 16 vCPUs (AMD EPYC).", "pydefect, finite-size charge corrections, 18 runs: 2 to 3 s each on 4 vCPUs (Intel Xeon), summing to 40 s.", "Its runs, timed or not, include those on the perfect crystal, and the semilocal search for the defect's structures."]}}